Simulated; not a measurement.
{"formula": "MoGe2", "space_group": "I4/mmm", "property": "lattice thermal conductivity", "of": {"temperature_K": 600}, "method": {"name": "the phonons' Boltzmann equation with three-phonon, four-phonon and isotope scattering but none by electrons, and wave-like tunnelling between branches, on forces from r²SCAN", "program": "The DFT code, phono3py 4.13 and FourPhonon 1.3, with our own scripts for the force constants", "known_error": "In our test on six metals, against the lattice's part in published calculations that have the electrons' scattering, three came within 15% and three were about 2 to 4 times too high, and four carbides and nitrides that we checked for their high values were 4 to 9 times too high."}, "notes": ["The conductivity is a mean over directions, for the perfect lattice as it is at 0 K, whether or not that survives to this temperature.", "The force constants were fitted to the forces in 88 randomly displaced supercells, without the long-range forces of Born charges, which need a gap.", "In r²SCAN the crystal has no gap, or one of under 0.1 eV. Heat that electrons carry, which is most of a good metal's, is left out, and so is their scattering of phonons. In our test, InAs, InSb and black phosphorus, whose calculated gaps are under 0.1 eV, came within 13% of their measured conductivities. Cu, TiC and θ-TaN came within 15% of the lattice's part in published calculations that have that scattering, but W was 4 times as high. Al was about 2 to 3.5 times as high as published even without it. TiN, HfN, TaC and NbC, which were checked for their high values, were 4 to 9 times as high as published lattice parts.", "The strongest bonds set the cubic forces' share, which says little of a loosely held atom.", "The carriers' medians are weighted by the heat that each mode carries, and that of the free path needn't be the product of the other two. These medians follow whichever modes still carry the heat, so more scattering can raise them.", "Branches are counted from the lowest at each wavevector.", "The phonons' mesh has 6,498 wavevectors, and a listed mode's share of the heat is that of all its equivalent wavevectors together. The modes nearest Γ also stand for the longer waves that the mesh misses, so their shares, and those of the lowest frequencies, depend on the mesh. The four-phonon rates are sampled at random, so the lifetime and share of a mode that is scattered mostly that way can be far off.", "Tunnelling between branches is in the conductivity, and is left out of the shares of the heat and of the medians. Tunnelling isn't calculated again for any figure in grains, with one isotope or without four-phonon scattering.", "The grains' walls are taken to scatter every phonon.", "The heat capacity and the diffusivity too are the vibrations' alone.", "The supercells' electrons are smeared by 0.2 eV, which weakens any anomaly that comes from the Fermi surface.", "Wavevectors q are in the reciprocal axes of the conventional cell.", "The remaining notes are on the crystal's structure and ground state.", "A real form can lie above another if it is made at high pressure or temperature. DFT can also misrank two forms, as r²SCAN puts rutile above anatase, and hcp Co above bcc."], "values": {"conductivity_W_per_m_K": 10, "conductivity_by_axis_W_per_m_K": {"a": 11, "b": 11, "c": 8.8}, "isotopically_pure_conductivity_W_per_m_K": 12, "conductivity_in_100_nm_grains_W_per_m_K": 8.6, "lattice_thermal_diffusivity_mm2_per_s": 3.9, "isochoric_heat_capacity_MJ_per_m3_K": 2.71, "heat_carriers": {"median_free_path_nm": 11, "median_speed_km_per_s": 2.6, "median_lifetime_ps": 5.2, "percent_of_heat_capacity_that_carries_half_the_heat": 6.6}, "frequency_below_which_heat_is_carried_cm-1": {"50%": 146, "90%": 206}, "percent_of_heat_by_frequency_cm-1": {"0 to 25": 2, "25 to 50": 10, "50 to 75": 6, "75 to 100": 8, "100 to 125": 11, "125 to 150": 16, "150 to 175": 17, "175 to 200": 16, "200 to 225": 8, "over 225": 5}, "percent_of_heat_by_branch": {"1": 17, "2": 18, "3": 28, "4": 10, "5": 8, "6": 8, "7 to 9": 10}, "modes_that_carry_the_most_heat": [{"branch": 3, "at": "q = (1/19, 0, 0)", "equivalent_wavevectors": 4, "frequency_cm-1": 33, "speed_km_per_s": 6.1, "lifetime_ps": 47, "percent_of_heat": 2.0}, {"branch": 3, "at": "q = (1/19, 0, 1/9)", "equivalent_wavevectors": 8, "frequency_cm-1": 45, "speed_km_per_s": 6.4, "lifetime_ps": 18, "percent_of_heat": 1.3}, {"branch": 1, "at": "q = (1/19, 0, 0)", "equivalent_wavevectors": 4, "frequency_cm-1": 22, "speed_km_per_s": 4.2, "lifetime_ps": 38, "percent_of_heat": 0.7}, {"branch": 1, "at": "q = (1/19, 0, 1/9)", "equivalent_wavevectors": 8, "frequency_cm-1": 27, "speed_km_per_s": 3.9, "lifetime_ps": 25, "percent_of_heat": 0.7}, {"branch": 1, "at": "q = (1/19, 1/19, 1/9)", "equivalent_wavevectors": 8, "frequency_cm-1": 33, "speed_km_per_s": 3.8, "lifetime_ps": 27, "percent_of_heat": 0.6}, {"branch": 3, "at": "q = (4/19, 1/19, 1/9)", "equivalent_wavevectors": 16, "frequency_cm-1": 130, "speed_km_per_s": 4.9, "lifetime_ps": 10, "percent_of_heat": 0.6}, {"branch": 1, "at": "q = (1/19, 1/19, 0)", "equivalent_wavevectors": 4, "frequency_cm-1": 27, "speed_km_per_s": 3.6, "lifetime_ps": 51, "percent_of_heat": 0.6}, {"branch": 2, "at": "q = (1/19, 0, 0)", "equivalent_wavevectors": 4, "frequency_cm-1": 23, "speed_km_per_s": 4.3, "lifetime_ps": 30, "percent_of_heat": 0.6}], "heat_capacity_weighted_anharmonic_linewidth_percent_of_frequency": 0.88, "cubic_forces_at_classical_thermal_displacements_percent_of_harmonic": 18, "four_phonon_percent_of_heat_carrying_phonons_scattering": 28, "tunnelling_percent_of_conductivity": 2}, "structure": {"cell": {"a": 3.319, "c": 8.192}, "sites": [["Mo", "2a", 0, 0, 0], ["Ge", "4e", 0, 0, 0.3384]], "relaxed_in": "r²SCAN", "starting_structure": "a calculated one from the Materials Project"}, "ground_state": {"method": "r²SCAN", "program": "dft", "energy_above_hull_meV_per_atom": 47, "magnetic_order": "none"}, "notes_on_the_results": {"notes": ["The conductivity would be 56% higher without four-phonon scattering, and 4% lower in the relaxation-time approximation. The rise without four-phonon scattering is more than those collisions' share suggests, partly since it rests on modes with little other scattering, which are sampled coarsely.", "Our own correction for the longest sound waves, which phono3py's mesh samples poorly, gives 4% of the conductivity.", "A separate calculation of its harmonic spectrum, by frozen waves, found no imaginary mode at its own wavevectors.", "The remaining notes are on the crystal's structure and ground state.", "The crystal lies 47 meV per atom above another structure of this formula, a measured one (COD 1528384) in space group Pnma."]}, "run_times": {"this_property": ["Drawing of randomly displaced supercells: 1 s on 4 vCPUs (AMD EPYC).", "r²SCAN single point, 92 runs: from 10 s (18 atoms, 72 k-points) to 43 s (30 atoms, 120 k-points) on 16 vCPUs, summing to 26 min.", "phono3py and FourPhonon, phonon Boltzmann transport with three-phonon scattering and randomly sampled four-phonon processes, after a fit of force constants to given forces (3 atoms, 6,498 three-phonon q-points): 5.0 min on 16 vCPUs (AMD EPYC).", "Together these used 8.3 vCPU-hours."]}}